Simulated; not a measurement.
{"formula": "Li4TaNb3O12", "space_group": "R3", "property": "point defect", "of": {"defect": "Cr on Li's site", "site": ["Li", "3a", 0, 0, 0.4984]}, "method": {"name": "HSE06 supercell at one k-point, with the atoms relaxed from where r²SCAN left them after a search in PBEsol, and corrected for its size, with r²SCAN's changes of energy in a larger supercell of 220 atoms", "program": "VASP 6.6.1, with our DFT code for the band gap and the permittivities, and pydefect 0.10.1 for the correction", "known_error": "Twelve levels of V to Ni in five semiconductors, none an oxide or halide, lay 0.2 eV too near the valence band on average and up to 0.75; those tests had no larger supercell and no relaxation in the hybrid."}, "notes": ["Only the nearest neighbours are listed, so longer bonds may be left out. An element's sites are numbered in the order in which the structure lists them.", "The remaining notes are on the crystal's structure and ground state.", "In a wide-gap oxide of Ti, V, Nb, Ta, Mo or W, the gap in r²SCAN is typically 0 to 15% below the measured edge of absorption, by our tests."], "caution": "Some of these results are doubtful; see the notes after them.", "structure": {"cell": {"a": 5.137, "c": 27.725}, "sites": [["Li", "3a", 0, 0, 0], ["Li", "3a", 0, 0, 0.248], ["Li", "3a", 0, 0, 0.4984], ["Li", "3a", 0, 0, 0.7486], ["Ta", "3a", 0, 0, 0.3573], ["Nb", "3a", 0, 0, 0.1076], ["Nb", "3a", 0, 0, 0.6077], ["Nb", "3a", 0, 0, 0.8577], ["O", "9b", 0.0099, 0.3783, 0.4732], ["O", "9b", 0.0105, 0.6318, 0.723], ["O", "9b", 0.0101, 0.6316, 0.2232], ["O", "9b", 0.0108, 0.3799, 0.9732]], "relaxed_in": "r²SCAN", "starting_structure": "an ordered model of a disordered alloy, made by putting other elements into a structure from the Materials Project or the Crystallography Open Database and relaxing it with the learned potential PET-OMat"}, "values": {"host_band_gap_eV": 5.11, "stable_charges": [5, 4, 3, 2, 1, 0], "further_charges_may_be_stable": true, "transition_levels": [{"charges": "+5/+4", "above_valence_band_eV": 0.77, "below_conduction_band_eV": 4.34}, {"charges": "+4/+3", "above_valence_band_eV": 0.92, "below_conduction_band_eV": 4.19}, {"charges": "+3/+2", "above_valence_band_eV": 1.51, "below_conduction_band_eV": 3.61}, {"charges": "+2/+1", "above_valence_band_eV": 4.41, "below_conduction_band_eV": 0.7}, {"charges": "+1/0", "above_valence_band_eV": null, "below_conduction_band_eV": null}], "capture_of_a_carrier": {"charge_before": 3, "captures": "electron", "zero_phonon_line_eV": 3.61, "relaxation_energy_eV": 1.15, "mean_phonon_energy_meV": 81, "huang_rhys_factor": 14.2, "classical_barrier_to_nonradiative_capture_eV": 1.32, "emission_peak_if_radiative_eV": 2.46, "emission_width_at_300_K_eV": 0.75}}, "ground_state": {"method": "r²SCAN", "program": "our DFT code", "energy_above_hull_meV_per_atom": 1, "magnetic_order": "none"}, "notes_on_the_results": {"notes": ["Charges from +5 to +1 were calculated, in a supercell of 80 atoms whose images lie 10.3 Å apart. There, at one mean-value k-point, away from Γ, VASP relaxed 90 defect structures with PBEsol, and then, with r²SCAN, the best at each charge that the defect held. A relaxation stops, often at its first step in the second functional, once it is predicted to gain under 4 meV more in the first or 8 meV in the second, and that gain is counted. One that runs out of steps may have up to 50 meV left. The size correction (after Kumagai and Oba) uses a static permittivity of 26 to 41 by axis. Each of three sites of Li had its own search through the charges. The numbers here are for the site Li3, on which the defect costs least in PBEsol at a charge of +3. Of the four sites that Li has, only three were calculated.", "VASP then relaxed the perfect cell and five of the defect's structures in HSE06, on the same lattice. The perfect cell's atoms moved by up to 0.02 Å, which gained 0.14 eV, and the defect's structures were given the same moves beforehand. The valence-band top is the perfect cell's highest level, moved by r²SCAN's step from its k-point to the true top. The gap of 5.11 eV is HSE06's by our DFT code on r²SCAN's structure, plus the 0.08 eV by which relaxing widened it at the cell's k-point. These values leave out spin–orbit coupling, which narrows the ground state's gap by 0.05 eV.", "With r²SCAN, VASP also relaxed the states that are stable or nearly so in a larger supercell, of 220 atoms whose images lie 13.6 Å apart, and corrected them likewise. That changed their energies by +0.36 eV at +5, +0.16 eV at +4, 0.00 eV at +3, −0.02 eV at +2 and −0.04 eV at +1. HSE06 wasn't run in that cell, and its energies at those charges are given the same changes. A still larger cell might move a level by up to as much again, either way.", "As the Fermi level rises through the gap, the defect's charge goes from +5 to +4, then +3, then +2, then +1, then 0. (+5/+4) lies 0.77 eV above the valence-band top and 4.34 eV below the conduction-band bottom. (+4/+3) lies 0.92 eV above the valence-band top and 4.19 eV below the conduction-band bottom. (+3/+2) lies 1.51 eV above the valence-band top and 3.61 eV below the conduction-band bottom. (+2/+1) lies 4.41 eV above the valence-band top and 0.70 eV below the conduction-band bottom. (+1/0) isn't settled: at a charge of 0, a further electron may well be held like the one before it, but this method can't show by how much. It isn't known whether the defect can turn negative.", "Counting from the valence-band top, the study from r²SCAN's energies, in HSE06's gap of 5.03 eV on r²SCAN's structure, has (+5/+4) at 1.31 eV; (+4/+3) at 1.40 eV; (+3/+2) at 1.87 eV; (+2/+1) at 4.28 eV; (+1/0) not settled.", "At a charge of +3, with two unpaired electrons and 92% of the atoms' spin on one Cr, it has 6 O at 1.80 to 2.00 Å, where Li had 6 O at 2.05 to 2.27 Å. At a charge of +2, with three unpaired electrons and 97% of the atoms' spin on one Cr, it has 6 O at 1.99 Å, where Li had 6 O at 2.05 to 2.27 Å. At a charge of +4, with one unpaired electron and 80% of the atoms' spin on one Cr, it has 6 O at 1.65 to 2.02 Å, where Li had 6 O at 2.05 to 2.27 Å. At a charge of +1, with two unpaired electrons and 77% of the atoms' spin on one Cr, it has 6 O at 1.99 to 2.02 Å, where Li had 6 O at 2.05 to 2.27 Å, and lies 0.3 Å off the site. At a charge of +5, it has 6 O at 1.66 to 2.04 Å, where Li had 6 O at 2.05 to 2.27 Å.", "The defect's own relaxation in HSE06 gained 0.11 eV at +5, 0.07 eV at +4, 0.06 eV at +3, 0.03 eV at +2 and 0.06 eV at +1.", "At a charge of +3 the defect can capture an electron from the conduction-band bottom, which frees 3.61 eV. The atoms then move, by 1.7 amu^½ Å in mass-weighted distance, and give 1.15 eV to phonons, so the emission peaks at 2.46 eV. Of that relaxation, 0.31 eV is the correction for the cell's size, mostly for the ions' polarisation beyond it. The motion and its forces are only those within the cell. By the forces that set off that motion, the phonons' mean energy is 81 meV, and so the Huang–Rhys factor is 14. That makes the band 0.72 eV wide at half its height in the cold, and 0.75 eV at 300 K. The two states' parabolas cross 1.3 eV up, which is the classical barrier to capture without light. Any error in HSE06's gap passes into these energies. Stiff modes rule the phonons' mean energy, so the Huang–Rhys factor is a lower bound. This isn't the light of a transition within Cr's own d or f shells, which wasn't calculated. In our one test, HSE06 put the emission of C in GaN 0.6 eV too low.", "Where Cr has a partly filled d or f shell, its levels are less sure, since its starting structures and spins are r²SCAN's, and a hybrid too can misplace such a shell. At a charge of +5 the correction for the cell's size is 1.7 eV. It takes the charge as a point, and hasn't been tested here at so high a charge, so what rests on that state is less sure than usual.", "The levels on the other sites are only for information, and are from r²SCAN's energies in the first supercell, counted from HSE06's valence-band top. On Li2 it costs 0.13 eV more in mid-gap, and has (+5/+4) at 1.53 eV; (+4/+3) at 1.54 eV; (+3/+2) at 1.90 eV; (+2/+1) at 4.51 eV; (+1/0) not settled. On Li1 it costs 0.11 eV more in mid-gap, and has (+5/+4) at 1.38 eV; (+4/+3) at 1.49 eV; (+3/+2) at 1.81 eV; (+2/+1) at 4.39 eV; (+1/0) not settled. So a lower state on another site may have been missed.", "The charge +4 is stable by only 0.08 eV, which is within this method's error, so it may not be stable at all. In such a compound of Nb and Ta, HSE06's gap may be too wide as well as too narrow, and the levels' depths err with it."]}, "run_times": {"this_property": ["Our DFT code, r²SCAN single point (20 atoms, 49 k-points): 5 s on 4 vCPUs (AMD EPYC 9R45).", "Our DFT code, HSE06 single point with band energies (20 atoms, 32 k-points, bands at 6 k-points): 65 s on 16 vCPUs (AMD EPYC).", "Our DFT code, r²SCAN single point with band energies (20 atoms, 108 k-points, bands at 4 k-points): 17 s on 4 vCPUs (AMD EPYC).", "Our DFT code, r²SCAN DFPT Γ-point phonons, permittivity and Born charges with their ground state (20 atoms, 49 k-points, further k-points of its own for the field's response): 37 s on 16 vCPUs (AMD EPYC).", "pydefect, finite-size charge corrections, 120 runs: 2 to 3 s each on 4 vCPUs, summing to 4.5 min.", "Its runs, timed or not, include those on the perfect crystal, and the semilocal search for the defect's structures."]}}